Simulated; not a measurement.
{"formula": "Y3NiAl", "space_group": "Pnma", "property": "electric field gradients and quadrupole couplings", "method": {"name": "r²SCAN", "program": "our DFT code", "known_error": "In our tests on 74 crystals, 83 quadrupole couplings of various elements lay typically 10% from the measured ones, and within 25% four times in five, though small ones can be far off."}, "notes": ["The gradients are for atoms at rest. Vzz is the tensor's principal value of largest size. A coupling is the size of eQVzz/h, for the isotope's tabulated quadrupole moment Q (Stone, IAEA, INDC(NDS)-0833, 2021). A site's number counts its element's sites in the structure's order.", "The gradient at Ni is less sure than the known error says. In our repeats of gradients over 0.3 × 10²¹ V/m² that passed our other checks, our DFT code's and VASP's sizes differed by over a quarter at 17 of 48 sites of Ni and 12 of 44 of Ir, against 4% of all others."], "caution": "Some of these results are doubtful; see the notes after them.", "values": {"sites": {"Y1": {"Vzz_1e21_V_per_m2": 5.55, "asymmetry": 0.31}, "Y2": {"Vzz_1e21_V_per_m2": 8.93, "asymmetry": 0.27}, "Y3": {"Vzz_1e21_V_per_m2": 4.21, "asymmetry": 0.56}, "Ni": {"Vzz_1e21_V_per_m2": 2.18, "asymmetry": 0.56, "isotope": "61Ni", "quadrupole_coupling_size_MHz": 8.55, "highest_NQR_line_MHz": 4.5}, "Al": {"Vzz_1e21_V_per_m2": 1.1, "asymmetry": 0.31, "Vzz_axis": "at 90° to its shortest bond (to Ni)", "isotope": "27Al", "quadrupole_coupling_size_MHz": 3.9, "highest_NQR_line_MHz": 1.15}}}, "structure": {"cell": {"a": 11.458, "b": 3.785, "c": 11.314}, "sites": [["Y", "4c", 0.0362, 0.25, 0.119], ["Y", "4c", 0.3131, 0.25, 0.197], ["Y", "4c", 0.4193, 0.25, 0.884], ["Ni", "4c", 0.1457, 0.25, 0.8855], ["Al", "4c", 0.2724, 0.25, 0.4902]], "relaxed_in": "r²SCAN", "starting_structure": "a calculated one from the Alexandria database"}, "ground_state": {"method": "r²SCAN", "program": "our DFT code", "energy_above_hull_meV_per_atom": 69, "magnetic_order": "none"}, "notes_on_the_results": {"notes": ["By Löwdin's projections, Al's p orbital along the axis of Vzz holds 0.88 electrons, and the two across it 0.86 each on average. These counts move charge from anions to cations, so they compare only between sites with like neighbours, and to about 0.03 electron. In our tests an imbalance of under 0.2 electron followed the gradient poorly.", "At Y1, Y2, Y3 and Ni, a coarser mesh of k-points may change the gradient by up to a quarter, or by 0.04 × 10²¹ V/m² where it is small."]}, "run_times": {"this_property": ["Our DFT code, r²SCAN single point with electric field gradients, 2 runs (20 atoms): 22 s (162 k-points) and 68 s (384 k-points) on 16 vCPUs (Intel Xeon).", "Our DFT code, r²SCAN single point (20 atoms, 162 k-points): 39 s on 16 vCPUs (Intel Xeon).", "Together these used 34 vCPU-minutes."]}}